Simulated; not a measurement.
{"formula": "C36H22F10", "space_group": "P-1", "property": "spin–orbit splittings at the band edges", "method": {"name": "r²SCAN with spin–orbit coupling", "program": "dft", "known_error": "In our tests on 11 semiconductors with no atom heavier than tellurium, r²SCAN's split-off energies were typically 5% under the measured ones (in Carrier and Wei, arXiv:cond-mat/0403409), while its gaps are usually too narrow, and its spin splittings have had only one test against measurement (Sakano et al., arXiv:1205.3005)."}, "notes": ["The bands, and so the gap, were made self-consistent with spin–orbit coupling, with no atom moved.", "The crystal has an inversion, which with time reversal keeps every level twofold, so no band's spins are split.", "Coordinates of k are in the reciprocal axes of the conventional cell."], "caution": "The crystal's structure or ground state is in some doubt; see the notes after the results.", "values": {"r²SCAN_gap_without_the_coupling_eV": 1.53, "r²SCAN_gap_with_the_coupling_eV": 1.53, "valence_top_at": "zone-boundary point k = (0.5, 0, 0.5)", "conduction_bottom_at": "zone-boundary point k = (0.5, 0, 0.5)", "valence_spin_splitting_meV": 0, "valence_spin_splitting_coefficient_α_eV_Å": 0, "conduction_spin_splitting_meV": 0, "conduction_spin_splitting_coefficient_α_eV_Å": 0}, "structure": {"cell": {"a": 5.911, "b": 8.269, "c": 13.903, "alpha": 82.63, "beta": 86.45, "gamma": 84.49}, "sites": [["C", "2i", 0.0045, 0.0106, 0.2777], ["C", "2i", 0.0158, 0.507, 0.2744], ["C", "2i", 0.0221, 0.3759, 0.1263], ["C", "2i", 0.0266, 0.8823, 0.1294], ["C", "2i", 0.1004, 0.0464, 0.3653], ["C", "2i", 0.1147, 0.5467, 0.3598], ["C", "2i", 0.122, 0.4046, 0.2089], ["C", "2i", 0.1234, 0.9109, 0.2131], ["C", "2i", 0.1933, 0.5515, 0.8946], ["C", "2i", 0.1916, 0.0483, 0.8923], ["C", "2i", 0.1995, 0.4189, 0.7511], ["C", "2i", 0.2148, 0.9203, 0.7455], ["C", "2i", 0.3035, 0.4465, 0.8331], ["C", "2i", 0.3119, 0.9496, 0.8293], ["C", "2i", 0.3053, 0.985, 0.3993], ["C", "2i", 0.3118, 0.4787, 0.3989], ["C", "2i", 0.3959, 0.0298, 0.4838], ["C", "2i", 0.3995, 0.532, 0.4813], ["H", "2i", -0.0036, 0.1323, 0.4065], ["H", "2i", 0.0185, 0.6432, 0.3951], ["H", "2i", 0.1211, 0.8053, 0.0804], ["H", "2i", 0.2665, 0.0708, 0.9579], ["H", "2i", 0.293, 0.8558, 0.2284], ["H", "2i", 0.3089, 0.8428, 0.6965], ["H", "2i", 0.2925, 0.1174, 0.5241], ["H", "2i", 0.3015, 0.6306, 0.5147], ["H", "2i", 0.4119, 0.3801, 0.3673], ["H", "2i", 0.4121, 0.8977, 0.3605], ["H", "2i", 0.4814, 0.8953, 0.8457], ["F", "2i", 0.1307, 0.276, 0.0673], ["F", "2i", 0.2929, 0.5836, 0.9722], ["F", "2i", 0.3085, 0.312, 0.6961], ["F", "2i", 0.3303, 0.3305, 0.2238], ["F", "2i", 0.507, 0.3709, 0.8542]], "relaxed_in": "r²SCAN+rVV10", "starting_structure": "a measured one from the Crystallography Open Database"}, "ground_state": {"method": "r²SCAN+rVV10", "program": "dft", "energy_above_hull_meV_per_atom": 292, "magnetic_order": "none"}, "notes_on_the_results": {"notes": ["Without the coupling, neither edge is a threefold level that lies clear of the other bands, so no split-off energy is given.", "The remaining notes are on the crystal's structure and ground state.", "Its volume ends 6% smaller than in the measured structure from which it began. The calculation leaves out thermal and zero-point expansion.", "In our tests on crystals of molecules, so narrow a gap in r²SCAN+rVV10 was typically 25 to 40% narrower than HSE06's, which may itself be too narrow."]}, "run_times": {"this_property": ["r²SCAN single point, 2 runs (68 atoms): 17 s (18 k-points) and 36 s (72 k-points) on 16 vCPUs (Intel Xeon).", "r²SCAN single point with band energies, 2 runs (68 atoms, 18 k-points): 28 s (bands at 31 k-points) and 46 s (bands at 70 k-points) on 16 vCPUs (Intel Xeon).", "r²SCAN+SOC single point with band energies (68 atoms, 18 k-points, with a search for the band edges over many further k-points): 56 s on 16 vCPUs (Intel Xeon).", "Together these used 49 vCPU-minutes."]}}